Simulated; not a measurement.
{"formula": "HfBr2Cl6", "space_group": "C2/c", "property": "electric field gradients and quadrupole couplings", "method": {"name": "r²SCAN+rVV10", "program": "dft", "known_error": "In our tests on 74 crystals, 83 quadrupole couplings of various elements lay typically 10% from the measured ones, and within 25% four times in five, though small ones can be far off."}, "notes": ["The gradients are for atoms at rest. Vzz is the tensor's principal value of largest size. A coupling is the size of eQVzz/h, for the isotope's tabulated quadrupole moment Q (Stone, IAEA, INDC(NDS)-0833, 2021). A site's number counts its element's sites in the structure's order.", "Spin–orbit coupling is left out, which can move the gradients at and beside Hf. In our tests it moved some heavy elements' by next to nothing, and Bi's in Bi₂Se₃ by over half.", "The remaining notes are on the crystal's structure and ground state.", "The gap of a halide in r²SCAN+rVV10 is typically 25 to 35% too narrow, by our tests."], "caution": "Some of these results are doubtful; see the notes after them.", "values": {"sites": {"Hf": {"Vzz_1e21_V_per_m2": 11.8, "asymmetry": 0.97, "isotope": "177Hf", "quadrupole_coupling_size_MHz": 965, "highest_NQR_line_MHz": 186}, "Br": {"Vzz_1e21_V_per_m2": 131, "asymmetry": 0.01, "isotope": "79Br", "quadrupole_coupling_size_MHz": 976, "highest_NQR_line_MHz": 488}, "Cl1": {"Vzz_1e21_V_per_m2": 7.12, "asymmetry": 0.92, "Vzz_axis": "at 28° to its shortest bond (to Hf)", "isotope": "35Cl", "quadrupole_coupling_size_MHz": 14.1, "highest_NQR_line_MHz": 7.97}, "Cl2": {"Vzz_1e21_V_per_m2": 4.72, "asymmetry": 0.54, "Vzz_axis": "towards a neighbouring Hf", "isotope": "35Cl", "quadrupole_coupling_size_MHz": 9.32, "highest_NQR_line_MHz": 4.88}, "Cl3": {"Vzz_1e21_V_per_m2": -25.7, "asymmetry": 0.25, "Vzz_axis": "at 90° to its shortest bond (to Br)", "isotope": "35Cl", "quadrupole_coupling_size_MHz": 50.8, "highest_NQR_line_MHz": 25.6}}}, "structure": {"cell": {"a": 14.331, "b": 11.942, "c": 6.789, "beta": 115.18}, "sites": [["Hf", "4e", 0, 0.091, 0.25], ["Br", "8f", 0.1339, 0.5005, 1.0012], ["Cl", "8f", 0.0982, 0.0709, 0.6569], ["Cl", "8f", 0.1224, 0.2165, 0.2483], ["Cl", "8f", 0.1338, 0.36, 0.7558]], "relaxed_in": "r²SCAN+rVV10", "starting_structure": "a calculated one from the Alexandria database"}, "ground_state": {"method": "r²SCAN+rVV10", "program": "dft", "energy_above_hull_meV_per_atom": 41, "magnetic_order": "none"}, "notes_on_the_results": {"notes": ["By Löwdin's projections, Cl1's p orbital along the axis of Vzz holds 1.73 electrons, and the two across it 1.83 each on average; Cl2's p orbital along the axis of Vzz holds 1.71 electrons, and the two across it 1.81 each on average; Cl3's p orbital along the axis of Vzz holds 1.99 electrons, and the two across it 1.55 each on average. These counts move charge from anions to cations, so they compare only between sites with like neighbours, and to about 0.03 electron. In our tests such counts followed large changes of a gradient, but not always those of about 10%.", "Where the asymmetry is near 1, Vzz's sign and axis say little.", "The remaining notes are on the crystal's structure and ground state.", "The crystal's relaxation moved far from the starting structure."]}, "run_times": {"this_property": ["r²SCAN+rVV10 single point with electric field gradients (18 atoms, 90 k-points): 21 s on 16 vCPUs (Intel Xeon).", "r²SCAN+rVV10 single point (18 atoms, 90 k-points): 12 s on 16 vCPUs (AMD EPYC).", "Together these used 8.8 vCPU-minutes."]}}